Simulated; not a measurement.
{"formula": "Sr6CaZr(BO3)6", "space_group": "R-3", "property": "point defect", "of": {"defect": "La on Sr's site"}, "method": {"name": "r²SCAN supercell at one k-point, searched from several starting structures in PBEsol, corrected for its size, and set against HSE06's band edges", "program": "VASP 6.6.1, with our DFT code for the band edges and the permittivity, and pydefect 0.10.1 for the correction"}, "notes": ["Charges from +1 to −1 were calculated, in a supercell of 128 atoms whose images lie 12.3 Å apart. There, at one mean-value k-point, away from Γ, VASP relaxed eleven defect structures with PBEsol, and then, with r²SCAN, the best at each charge that the defect held. A relaxation stops, often at its first step in the second functional, once it is predicted to gain under 4 meV more in the first or 8 meV in the second, and that gain is counted. One that runs out of steps may have up to 50 meV left. The size correction (after Kumagai and Oba) uses a static permittivity of 11.7 to 12.0 by axis.", "Only the nearest neighbours are listed, so longer bonds may be left out.", "The remaining notes are on the crystal's structure and ground state.", "The gap in r²SCAN is typically 20 to 30% too narrow, by our tests."], "caution": "Some of these results are doubtful; see the notes after them.", "values": {"stable_charges": null, "transition_levels": null, "formation_energy_with_fermi_level_at_valence_band_top_eV": null, "formation_energy_with_fermi_level_in_mid_gap_eV": null}, "structure": {"cell": {"a": 12.298, "c": 9.349}, "sites": [["Sr", "18f", 0.0365, 0.4664, 0.3133], ["Ca", "3a", 0, 0, 0], ["Zr", "3b", 0, 0, 0.5], ["B", "18f", 0.0598, 0.1968, 0.2371], ["O", "18f", 0.006, 0.264, 0.1906], ["O", "18f", 0.0353, 0.8673, 0.1531], ["O", "18f", 0.0449, 0.1601, 0.3819]], "relaxed_in": "r²SCAN", "starting_structure": "a calculated one from the Materials Cloud three-dimensional crystals database, as copied in the data set Massive Atomic Diversity"}, "ground_state": {"method": "r²SCAN", "program": "our DFT code", "energy_above_hull_meV_per_atom": 0, "magnetic_order": "none"}, "notes_on_the_results": {"notes": ["The band edges are HSE06's, by our DFT code, 6.1 eV apart. Aligned by the mean electrostatic potential, HSE06's valence-band top lies 0.84 eV below r²SCAN's, and its conduction-band bottom 0.39 eV above r²SCAN's, whose gap is 4.85 eV with the supercell's settings. Unless it is said below, a deep level stays put while those edges move, so its depth changes by that edge's shift.", "The defect's levels aren't settled, since at a charge of 0 and −1 a run didn't finish or didn't settle.", "The study goes on without counting those runs of the defect, so none of the numbers below is settled. As the Fermi level rises through the gap, the defect's charge goes from +1 to 0, then −1. (+1/0) lies 5.12 eV above the valence-band top and 0.96 eV below the conduction-band bottom. (0/−1) lies 6.03 eV above the valence-band top and 0.05 eV below the conduction-band bottom. A missing state could only deepen the donor level.", "At a charge of +1, it has 9 O at 2.45 to 2.86 Å and 2 B at 2.88 to 2.96 Å, where Sr had 9 O at 2.48 to 2.93 Å and 2 B at 2.96 to 3.00 Å. At a charge of 0, with one unpaired electron and 69% of the atoms' spin on one Zr, it has 9 O at 2.49 to 2.98 Å and 2 B at 2.94 Å, where Sr had 9 O at 2.48 to 2.93 Å and 2 B at 2.96 to 3.00 Å. At a charge of −1, it has 9 O at 2.54 to 2.97 Å and 3 B at 2.93 to 3.02 Å, where Sr had 9 O at 2.48 to 2.93 Å and 3 B at 2.96 to 3.09 Å, and lies 0.3 Å off the site.", "Formation energy, not settled: −0.50 eV with the Fermi level in mid-gap (−3.54 eV at the valence-band top and 1.53 eV at the conduction-band bottom), under the conditions of growth that favour the defect most, with chemical potentials, counted from the elements at 0 K, of −3.34 eV for La and −2.44 eV for Sr, in equilibrium with solid Sr₃(BO₃)₂ from the Materials Project, solid Sr₂Zr₇O₁₆ from the Materials Project, solid ZrB₂ from the Materials Project, solid LaBO₃ from the Materials Project and solid Ca₃La₃(BO₃)₅ from the Materials Project. Where the energy is below zero, the defect would form until it had moved the Fermi level.", "At a charge of 0 the defect can capture a hole from the valence-band top, which frees 5.12 eV. Its luminescence isn't settled, since its levels aren't, so these numbers are only for information. The atoms then move, by 3.3 amu^½ Å in mass-weighted distance, and give 1.30 eV to phonons, so the emission peaks at 3.82 eV. Of that relaxation, 0.37 eV is the correction for the cell's size, mostly for the ions' polarisation beyond it. The motion and its forces are only those within the cell. By the forces that set off that motion, the phonons' mean energy is 74 meV, and so the Huang–Rhys factor is 18. That makes the band 0.73 eV wide at half its height in the cold, and 0.77 eV at 300 K. The two states' parabolas cross 2.8 eV up, which is the classical barrier to capture without light. Any error in HSE06's gap passes into these energies.", "At a charge of 0 and −1 at least one starting structure didn't settle, or rearranged the whole cell, and is left out. Where La has a partly filled d or f shell, its levels are less sure, since r²SCAN misplaces such a shell. (0/−1) lies inside r²SCAN's own conduction band, and is in the gap only if it really stays put while that edge moves to HSE06's."], "on_the_method": {"known_error": "Twenty donors' levels were 0.15 eV from measured ones on average, but the seven deeper than 0.1 eV were 0.4 off and the worst 1.4; formation energies were 0.5 eV off for Schottky and Frenkel pairs, nearly all in halides, and a like calculation of neutral oxygen vacancies was 0.8 eV off."}}, "run_times": {"this_property": ["Our DFT code, r²SCAN single point (32 atoms, 3×3×3 k-mesh): 9 s on 4 vCPUs (Intel Xeon 6975P-C).", "Our DFT code, HSE06 single point with band energies (32 atoms, 3×3×3 k-mesh, bands at 1 k-point): 1.8 min on 16 vCPUs (AMD EPYC).", "Our DFT code, r²SCAN single point with band energies (32 atoms, 54 k-points, bands at 4 k-points): 10 s on 16 vCPUs (AMD EPYC).", "Our DFT code, r²SCAN DFPT Γ-point phonons, permittivity and Born charges with their ground state (32 atoms, 3×3×3 k-mesh, further k-points of its own for the field's response): 59 s on 16 vCPUs (AMD EPYC).", "pydefect, finite-size charge corrections, 11 runs: 2 to 3 s each on 4 vCPUs, summing to 28 s.", "Its runs, timed or not, include those on the perfect crystal, and any on an element, but not those behind its hull of competing phases."]}}